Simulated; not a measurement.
{"formula": "SrTiV2O8", "space_group": "C2/c", "property": "relaxed structure and formation energy", "method": {"name": "r²SCAN", "program": "dft", "known_error": "On oxides and halides in our tests, it missed measured formation enthalpies by 0.07 eV per atom and volumes by 1% on average. Its competing phases and elements may have used any of our builds. Put on one zero, their energies agreed within 0.13 meV per atom in nine of ten, but about one magnetic run in fifty ended in another state."}, "notes": ["A learned potential took the relaxation's first steps, and DFT finished it. No distortion of lower symmetry was looked for, except any that an order of spins or orbitals brings, so the crystal may be unstable against one.", "The hull is built from a list of measured and predicted phases of these elements, in the same method. Most of those were relaxed by a learned potential and then loosely by DFT, which in a few left the potential's cell as it was.", "In our tests the cohesive energies of 22 transition metals missed by 0.4 eV per atom on average, and a compound carries its elements' errors in proportion.", "A label such as O1 counts that element's sites, in the structure's order.", "Our list of phases has no other structure of this formula, so none was compared.", "In our tests on thirteen oxides of pentavalent V, the gap in r²SCAN was from 13% narrower than the measured one to 30% wider, and more often wider."], "values": {"formation_energy_eV_per_atom": -2.964, "energy_above_hull_meV_per_atom": 0, "cohesive_energy_eV_per_atom": 6.18, "band_gap_eV": 2.84, "gap_is_direct": false, "least_direct_gap_eV": 2.91, "density_g_per_cm3": 3.55, "volume_Å3_per_atom": 14.25, "magnetic_order": "none", "dimensions_of_bonding": 3, "is_polar": false, "nearest_neighbours_Å": {"V–O": 1.65, "Ti–O": 1.92, "Sr–O": 2.57}, "neighbours": {"Sr": "8 O at 2.57 to 2.77 Å", "Ti": "6 O (2 at 1.92, 2 at 1.96 and 2 at 1.97 Å) [TiO₆ octahedron]", "V": "4 O (1 at 1.65, 1 at 1.69 and 2 at 1.75 Å) [VO₄ tetrahedron, angles 105 to 114°]", "O1": "1 V at 1.65 Å and 2 Sr at 2.68 and 2.77 Å", "O2 and O3": "1 V at 1.75 Å, 1 Ti at 1.96 to 1.97 Å (V–O–Ti 125 to 139°) and 1 Sr at 2.57 to 2.62 Å", "O4": "1 V at 1.69 Å and 1 Ti at 1.92 Å (V–O–Ti 149°)"}, "shortest_distances_of_other_pairs_Å": {"Ti–V": 3.3, "Sr–V": 3.36, "Sr–Ti": 3.6, "V–V": 3.87}, "lowest_mixture_of_other_formulas": [{"formula": "Sr2V2O7", "space_group": "P-1", "share_of_atoms": 0.458, "formation_energy_eV_per_atom": -3.033, "structure_is_from": "the Materials Project"}, {"formula": "TiV2O7", "space_group": "Pa-3", "share_of_atoms": 0.417, "formation_energy_eV_per_atom": -2.75, "structure_is_from": "the Materials Project"}, {"formula": "TiO2", "space_group": "I4_1/amd", "share_of_atoms": 0.125, "formation_energy_eV_per_atom": -3.326, "structure_is_from": "the Materials Project"}], "energy_above_that_mixture_meV_per_atom": -12}, "structure": {"cell": {"a": 16.464, "b": 5.579, "c": 8.578, "beta": 119.74}, "sites": [["Sr", "4e", 0, 0.6674, 0.25], ["Ti", "4c", 0.25, 0.25, 0], ["V", "8f", 0.1427, 0.2296, 0.2613], ["O", "8f", 0.0376, 0.2829, 0.0904], ["O", "8f", 0.1402, 0.0486, 0.8536], ["O", "8f", 0.1661, 0.4703, 0.4082], ["O", "8f", 0.2229, 0.2248, 0.1923]], "relaxed_in": "r²SCAN", "before_relaxation": {"source": "a guess, made by putting other elements into another crystal's structure, and relaxing or resizing it with learned potentials", "space_group": "C2/c", "cell": {"a": 16.509, "b": 5.578, "c": 8.647, "beta": 120.03}, "sites": [["Sr", "4e", 0, 0.6729, 0.25], ["Ti", "4c", 0.25, 0.25, 0], ["V", "8f", 0.1425, 0.2327, 0.2591], ["O", "8f", 0.0363, 0.2856, 0.0874], ["O", "8f", 0.1406, 0.0451, 0.8527], ["O", "8f", 0.1652, 0.4738, 0.4061], ["O", "8f", 0.224, 0.2306, 0.1926]]}}, "notes_on_the_results": {"notes": ["Through its 8 O, Sr shares edges with 2 Sr, 2 Ti and 2 V, and corners with 4 V. Through its 6 O, Ti shares edges with 2 Sr, and corners with 6 V. Through its 4 O, V shares an edge with 1 Sr, and corners with 2 Sr and 3 Ti.", "The formation energy is relative to fcc Sr (ferromagnetic in r²SCAN, unlike the real metal; the moments lower that metal by about 8 meV per Sr atom), ω-Ti (lower in r²SCAN than its usual form), bcc V and O₂ molecules.", "The TiO₂ in the mixture lies 14 meV per atom below its usual form, which is in space group P4_2/mnm (COD 9001681).", "The relaxed crystal is itself among the listed phases, one built by analogy with a form of SrTiP₂O₈.", "No moments survive from a start with parallel spins.", "The band gap is indirect, from a point near k = (0.53, 0, 0.28) to Γ. The least direct gap lies at a point near k = (0.17, 0, −0.07). Here k is in the reciprocal axes of the conventional cell."]}, "run_times": {"relaxation_and_ground_state": ["The learned potential PET-OMat, first guess at the structure, which DFT may not use (24 atoms): 11 s on 4 vCPUs (Intel Xeon).", "r²SCAN single point (24 atoms, 24 k-points, spin-polarised): 15 s on 4 vCPUs (AMD EPYC).", "r²SCAN single point (24 atoms, 120 k-points): 11 s on 16 vCPUs (AMD EPYC).", "r²SCAN relaxation (24 atoms, 24 k-points, 6 steps): 11 s on 16 vCPUs (AMD EPYC).", "r²SCAN single point with band energies, 2 runs (24 atoms, 24 k-points): 6 s (bands at 22 k-points) and 14 s (bands at 86 k-points) on 16 vCPUs (AMD EPYC).", "r²SCAN single point with band energies (24 atoms, 24 k-points, bands at 16 k-points): 13 s on 4 vCPUs (AMD EPYC).", "Together these used 14 vCPU-minutes."]}}